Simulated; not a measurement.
{"formula": "MgZnAl6", "space_group": "Amm2", "property": "Bader charges", "method": {"name": "r²SCAN, with Bader's analysis of the density", "program": "our DFT code", "known_error": "In our tests on over 100 crystals, our DFT code's and VASP's mean charges of an element differed by 0.01 e in the median, and by about 0.3 e at most, in perchlorates, where our DFT code's match a calculation with all the electrons."}, "notes": ["Sites are numbered by element in the order of the structure's list, and are given only where an element's atoms differ by 0.05 e or more.", "A Bader charge is not an oxidation state: in a salt it's usually smaller, and in an alloy it also counts how the atoms share the space.", "Our own script averages the atoms' charges, and gives any maximum of the density on a bond between two like atoms of a non-metal or metalloid to those atoms.", "Electrons between the atoms, as in an electride, count as an atom's unless the density has a maximum there."], "values": {"mean_charges_e": {"Mg": 1.55, "Zn": -0.72, "Al": -0.14}, "charges_of_unlike_sites_e": {"Al1": 0.2, "Al2": -0.26, "Al3": -0.2, "Al4": -0.19}, "mean_basin_volumes_Å3": {"Mg": 5.8, "Zn": 19.2, "Al": 17.8}}, "structure": {"cell": {"a": 3.996, "b": 8.161, "c": 8.08}, "sites": [["Mg", "2a", 0, 0, 0], ["Zn", "2b", 0.5, 0, 0.2478], ["Al", "2a", 0, 0, 0.49], ["Al", "2b", 0.5, 0, 0.7402], ["Al", "4d", 0, 0.2476, 0.745], ["Al", "4e", 0.5, 0.2441, 0.4936]], "relaxed_in": "r²SCAN", "starting_structure": "a calculated one from the Alexandria database"}, "ground_state": {"method": "r²SCAN", "program": "our DFT code", "energy_above_hull_meV_per_atom": 57, "magnetic_order": "none"}, "run_times": {"this_property": ["Our DFT code, r²SCAN single point with Bader charges (8 atoms, 700 k-points): 22 s on 4 vCPUs (AMD EPYC)."]}}